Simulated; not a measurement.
{"formula": "Cs4TlBi3", "space_group": "Pmm2", "property": "band gap", "method": {"name": "HSE06, without phonons or spin–orbit coupling, but for the values that name the coupling", "program": "dft", "known_error": "In our tests HSE06 closed several narrow gaps, of up to 0.3 eV, and an optical one of 0.75 eV. A zero can also be false where the real crystal has a lower symmetry."}, "values": {"band_gap_eV": 0.0, "band_gap_with_spin_orbit_eV": 0.0}, "structure": {"cell": {"a": 4.799, "b": 5.991, "c": 13.922}, "sites": [["Cs", "1a", 0, 0, 0], ["Cs", "1b", 0, 0.5, 0.4785], ["Cs", "1c", 0.5, 0, 0.2679], ["Cs", "1d", 0.5, 0.5, 0.7729], ["Tl", "1a", 0, 0, 0.7012], ["Bi", "1b", 0, 0.5, 0.1952], ["Bi", "1c", 0.5, 0, 0.5647], ["Bi", "1d", 0.5, 0.5, 0.0615]], "relaxed_in": "r²SCAN+rVV10", "starting_structure": "a calculated one from the Alexandria database"}, "ground_state": {"method": "r²SCAN+rVV10", "program": "dft", "energy_above_hull_meV_per_atom": 40, "band_gap_eV": 0.0, "band_gap_with_spin_orbit_eV": 0.0, "magnetic_order": "none"}, "notes_on_the_results": {"notes": ["The valence and conduction bands overlap, by at least 0.35 eV.", "When HSE06 is made self-consistent with spin–orbit coupling, any gap is still under 0.05 eV.", "The remaining notes are on the crystal's structure and ground state.", "Spin–orbit coupling takes the ground state's density of states at the Fermi level from 0.22 to 0.28 per eV per atom."]}, "run_times": {"this_property": ["HSE06 single point with band energies (8 atoms, 36 k-points, bands at 7 k-points): 22 s on 32 vCPUs (AMD EPYC).", "HSE06+SOC single point with band energies (8 atoms, 36 k-points, bands at 3 k-points): 3.9 min on 32 vCPUs (Intel Xeon).", "Together these used 2.2 vCPU-hours."]}}